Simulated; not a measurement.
{"formula": "K2TcCl6", "space_group": "Fm-3m", "property": "magnetic ground state among collinear orders", "method": {"name": "r²SCAN+rVV10", "program": "dft", "known_error": "On insulators without a U in our tests, it told rightly whether a magnet has a net moment or is an antiferromagnet in 124 of 135, missed measured ordered moments by 0.4 μB on average, and gave an order to 9 of 22 that really have none. Its competing phases and elements may have used one too. Put on one zero, their energies agreed within 0.13 meV per atom in nine of ten, but about one magnetic run in fifty ended in another state."}, "notes": ["The moments are spins alone, and a site's is that within a sphere whose radius is about 0.4 of its atom's shortest bond. That holds only a third to three quarters of a 4d or 5d ion's spin.", "Without a U, the gap in r²SCAN+rVV10 of a compound with moments on an open d shell can be several times too narrow."], "caution": "Some of these results are doubtful; see the notes after them.", "values": {"magnetic_order": "antiferromagnetic", "kind_of_order_is_decided_in_this_method": true, "net_moment_μB_per_formula_unit": 0.0, "site_moments_μB": {"Tc": [2.06, -2.06], "Cl": [0.04, -0.04]}, "list_of_orders": [{"order": "the ground state's order (spins opposed in 2/3 of the Tc–Tc pairs at 6.87 Å)", "energy_meV_per_magnetic_atom": -13.6}, {"order": "spins opposed in half of the Tc–Tc pairs at 6.87 Å", "energy_meV_per_magnetic_atom": -10.3}, {"order": "parallel spins", "energy_meV_per_magnetic_atom": 0}, {"order": "no moments", "energy_meV_per_magnetic_atom": 1537}]}, "structure": {"cell": {"a": 9.712}, "sites": [["K", "8c", 0.25, 0.25, 0.25], ["Tc", "4a", 0, 0, 0], ["Cl", "24e", 0.2426, 0, 0]], "relaxed_in": "r²SCAN+rVV10", "starting_structure": "a calculated one from the Materials Project"}, "ground_state": {"method": "r²SCAN+rVV10", "program": "dft", "energy_above_hull_meV_per_atom": 0}, "notes_on_the_results": {"notes": ["By their coarse meshes of k-points, the list's energies can be several meV off.", "Spins are opposed in 2/3 of the Tc–Tc pairs at 6.87 Å and in none at 9.71 Å. The spins form alternating (100) layers, 4.9 Å apart. With its spins parallel, the net moment is 3.00 μB per formula unit, which counts the spin outside the spheres too.", "This is the lowest state found from four collinear starts. The list's distances and energies, per Tc, are from rougher runs with fewer k-points, on the structure relaxed from parallel spins. With the full k-points, and relaxed only where that promised a gain, this state lies 13.4 meV per Tc below parallel spins. Relaxing this order promised next to no gain, so its structure is the one to which the parallel start relaxed. In the list, the state at +1537 is a metal."]}}